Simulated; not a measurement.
{"formula": "C4H8CdCl2N8", "space_group": "P2_1/c", "property": "Bader charges", "method": {"name": "r²SCAN+rVV10, with Bader's analysis of the density", "program": "our DFT code", "known_error": "In our tests on over 100 crystals, our DFT code's and VASP's mean charges of an element differed by 0.01 e in the median, and by about 0.3 e at most, in perchlorates, where our DFT code's match a calculation with all the electrons."}, "notes": ["Sites are numbered by element in the order of the structure's list, and are given only where an element's atoms differ by 0.05 e or more.", "A Bader charge is not an oxidation state: in a salt it's usually smaller, and in an alloy it also counts how the atoms share the space.", "Our own script averages the atoms' charges, and gives any maximum of the density on a bond between two like atoms of a non-metal or metalloid to those atoms.", "The remaining notes are on the crystal's structure and ground state.", "The gap in r²SCAN+rVV10 is typically 20 to 30% too narrow, by our tests."], "structure": {"cell": {"a": 3.719, "b": 8.299, "c": 17.045, "beta": 100.04}, "sites": [["Cd", "2a", 0, 0, 0], ["C", "4e", 0.0055, -0.0156, 0.1921], ["C", "4e", 0.1967, 0.015, 0.6875], ["N", "4e", 0.0484, 0.5577, 0.2448], ["N", "4e", 0.0828, 0.567, 0.6329], ["N", "4e", 0.2319, 0.5729, 0.1242], ["N", "4e", 0.3088, 0.1674, 0.6929], ["H", "4e", 0.1769, 0.6928, 0.1237], ["H", "4e", 0.2251, 0.2406, 0.7339], ["H", "4e", 0.3491, 0.5266, 0.0801], ["H", "4e", 0.3931, 0.2199, 0.6453], ["Cl", "4e", 0.4782, 0.7221, 0.4754]], "relaxed_in": "r²SCAN+rVV10", "starting_structure": "a measured one from the Crystallography Open Database"}, "values": {"mean_charges_e": {"Cd": 1.29, "C": 1.8, "N": -1.37, "H": 0.49, "Cl": -0.69}, "charges_of_unlike_sites_e": {"C1": 1.76, "C2": 1.83, "N1": -1.45, "N2": -1.43, "N3": -1.3, "N4": -1.31}, "mean_basin_volumes_Å3": {"Cd": 15.2, "C": 5.5, "N": 16.8, "H": 3.1, "Cl": 31.4}}, "ground_state": {"method": "r²SCAN+rVV10", "program": "our DFT code", "energy_above_hull_meV_per_atom": 93, "magnetic_order": "none"}, "run_times": {"this_property": ["Our DFT code, r²SCAN+rVV10 single point with Bader charges (46 atoms, 80 k-points): 22 s on 16 vCPUs (AMD EPYC)."]}}